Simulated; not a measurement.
{"formula": "Ca5Mg3", "space_group": "I4/mcm", "property": "plasma frequency and Fermi velocity", "method": {"name": "r²SCAN", "program": "The DFT code and BoltzTraP2 26.3.1", "known_error": "In our tests on 28 metals, its plasma frequencies missed the measured ones by 13% in the median and were mostly too high, most of all in the magnets Fe and FeSn, at 1.7 and 2.6 times the measured."}, "notes": ["BoltzTraP2 interpolated the bands from 4641 irreducible k-points. The sums over the Fermi surface are at 300 K, without spin–orbit coupling. The plasma frequency is Drude's, unscreened. All electrons are taken to have one mean free path λ, which isn't calculated. Correlations that make electrons heavier are left out."], "caution": "The crystal's structure or ground state is in some doubt; see the notes after the results.", "values": {"plasma_frequency_eV": 3.72, "rms_fermi_velocity_1e5_m_per_s": 4.53, "resistivity_times_mean_free_path_1e-16_ohm_m2": 17.2, "lowest_plasma_frequency_eV": 3.67, "highest_plasma_frequency_eV": 3.82, "resistivity_times_mean_free_path_along_best_axis_1e-16_ohm_m2": 17.0, "resistivity_times_mean_free_path_along_worst_axis_1e-16_ohm_m2": 17.3}, "structure": {"cell": {"a": 8.607, "c": 15.319}, "sites": [["Ca", "4c", 0, 0, 0], ["Ca", "16l", 0.164, 0.664, 0.1508], ["Mg", "4a", 0, 0, 0.25], ["Mg", "8h", 0.3732, 0.8732, 0]], "relaxed_in": "r²SCAN", "starting_structure": "a guess, made by putting other elements into another crystal's structure, and relaxing or resizing it with learned potentials"}, "ground_state": {"method": "r²SCAN", "program": "dft", "energy_above_hull_meV_per_atom": 54, "magnetic_order": "none"}, "notes_on_the_results": {"notes": ["The plasma frequency is 3.67 eV in the ab plane and 3.82 along c, with a root mean square of 3.72. On their own k-mesh, these sums have 0.91 states per eV and atom at the Fermi level.", "The resistivity times λ is 17.3 × 10⁻¹⁶ Ω m² in the ab plane and 17.0 along c, with a harmonic mean of 17.2.", "The remaining notes are on the crystal's structure and ground state.", "Another structure of this formula, one from Alexandria in space group P4/mmm, lies 36 meV per atom below the crystal."]}, "run_times": {"this_property": ["r²SCAN single point with band energies, 15 runs (16 atoms, 75 k-points): from 10 s (bands at 20 k-points) to 4.5 min (bands at 1,547 k-points) on 16 vCPUs (Intel Xeon), summing to 23 min.", "BoltzTraP2, band interpolation and Boltzmann transport, 6 runs (16 atoms): from 2 s (11 bands, 20 irreducible k-points) to 29 s (12 bands, 1,608 irreducible k-points) on 4 vCPUs (AMD EPYC), summing to 50 s.", "BoltzTraP2, band interpolation and Boltzmann transport (16 atoms, 12 bands, 4,641 irreducible k-points): 2.1 min on 32 vCPUs (Intel Xeon).", "Together these used 7.2 vCPU-hours."]}}